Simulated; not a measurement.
{"formula": "CrFe6Ge", "space_group": "P4/mmm", "property": "relaxed structure and formation energy", "method": {"name": "r²SCAN", "program": "dft", "known_error": "On magnetic metals in our tests, it missed measured formation enthalpies by 0.08 eV per atom and volumes by 2% on average. Its competing phases and elements may have used any of our builds. Put on one zero, their energies agreed within 0.13 meV per atom in nine of ten, but about one magnetic run in fifty ended in another state."}, "notes": ["A learned potential took the relaxation's first steps, and DFT finished it. No distortion of lower symmetry was looked for, except any that an order of spins or orbitals brings, so the crystal may be unstable against one.", "The hull is built from a list of measured and predicted phases of these elements, in the same method. Most of those were relaxed by a learned potential and then loosely by DFT, which in a few left the potential's cell as it was.", "In our tests the cohesive energies of 22 transition metals missed by 0.4 eV per atom on average, and a compound carries its elements' errors in proportion.", "The states at the Fermi level are averaged over about 0.1 eV.", "A label such as Fe1 counts that element's sites, in the structure's order.", "Our list of phases has no other structure of this formula, so none was compared.", "r²SCAN puts the magnetic metals Cr, Fe and Co too low in energy beside many of their compounds, so one that has been made can seem unstable, most of all where that element is among its competing phases. In our tests, the formation energies of CoSb, Co₂P, Zr₂Co, HfCo₂, FeGe, FeSi and Cr₃Si lay about 0.1 to 0.2 eV per atom above measured ones, but those of Pt's alloys with Cr or Fe (CrPt₃, FePt, FePt₃ and Fe₃Pt) lay about as far below.", "r²SCAN can give a metal moments that are too large, or that the real one lacks, and can choose the wrong order."], "values": {"formation_energy_eV_per_atom": 0.066, "energy_above_hull_meV_per_atom": 116, "cohesive_energy_eV_per_atom": 4.35, "band_gap_eV": 0.0, "states_at_fermi_level_per_eV_per_atom": 0.91, "unenhanced_sommerfeld_coefficient_mJ_per_K2_per_mol_of_atoms": 2.14, "density_g_per_cm3": 7.97, "volume_Å3_per_atom": 11.97, "magnetic_order": "ferrimagnetic", "kind_of_order_is_decided_in_this_method": true, "net_moment_μB_per_formula_unit": 12.11, "dimensions_of_bonding": 3, "is_polar": false, "nearest_neighbours_Å": {"Cr–Fe": 2.49, "Fe–Fe": 2.49, "Fe–Ge": 2.5}, "neighbours": {"Cr": "14 Fe (8 at 2.49, 2 at 2.83 and 4 at 2.91 Å)", "Fe1": "8 Fe at 2.50 Å, 2 Cr at 2.83 Å and 4 Ge at 2.91 Å", "Fe2": "8 Fe at 2.49 Å, 2 Ge at 2.83 Å and 4 Cr at 2.91 Å", "Fe3": "2 Cr at 2.49 Å, 10 Fe (4 at 2.49 to 2.50 and 6 at 2.82 to 2.91 Å) and 2 Ge at 2.50 Å", "Ge": "14 Fe (8 at 2.50, 2 at 2.83 and 4 at 2.91 Å)"}, "lowest_mixture_of_other_formulas": [{"formula": "Fe9Ge", "space_group": "C2/m", "share_of_atoms": 0.625, "formation_energy_eV_per_atom": -0.05, "structure_is_by_analogy": true}, {"formula": "Fe3Ge", "space_group": "Pm-3m", "share_of_atoms": 0.25, "formation_energy_eV_per_atom": -0.075, "structure_is_from": "the Materials Project"}, {"formula": "Cr", "share_of_atoms": 0.125}], "energy_above_that_mixture_meV_per_atom": 116}, "structure": {"cell": {"a": 4.116, "c": 5.65}, "sites": [["Cr", "1a", 0, 0, 0], ["Fe", "1b", 0, 0, 0.5], ["Fe", "1c", 0.5, 0.5, 0], ["Fe", "4i", 0, 0.5, 0.2493], ["Ge", "1d", 0.5, 0.5, 0.5]], "relaxed_in": "r²SCAN", "before_relaxation": {"source": "a calculated one from the Open Quantum Materials Database", "space_group": "P4/mmm", "cell": {"a": 3.987, "c": 5.771}, "sites": [["Cr", "1a", 0, 0, 0], ["Fe", "1b", 0, 0, 0.5], ["Fe", "1c", 0.5, 0.5, 0], ["Fe", "4i", 0, 0.5, 0.2444], ["Ge", "1d", 0.5, 0.5, 0.5]]}}, "notes_on_the_results": {"notes": ["The formation energy is relative to antiferromagnetic bcc Cr, ferromagnetic bcc Fe and diamond Ge."]}, "run_times": {"relaxation_and_ground_state": ["The learned potential PET-OMat, first guess at the structure, which DFT may not use (8 atoms): 9 s on 4 vCPUs (AMD EPYC).", "r²SCAN single point, 2 runs (8 atoms, spin-polarised): 82 s (96 k-points) and 3.2 min (490 k-points, light settings) on 4 vCPUs (AMD EPYC).", "r²SCAN relaxation, 4 runs (8 atoms, spin-polarised): from 10 s (392 k-points, 2 steps) to 30 s (392 k-points, 15 steps) on 16 vCPUs (AMD EPYC), summing to 75 s.", "r²SCAN single point, 33 runs: from 7 s (8 atoms, 490 k-points, light settings) to 49 s (16 atoms, 256 k-points, spin-polarised, light settings) on 4 vCPUs (AMD EPYC), summing to 14 min.", "r²SCAN single point, 7 runs (spin-polarised): from 18 s (8 atoms, 900 k-points) to 38 s (16 atoms, 245 k-points, light settings) on 16 vCPUs (AMD EPYC), summing to 2.9 min.", "r²SCAN single point with band energies (8 atoms, 864 k-points, bands at 205 k-points, spin-polarised): 15 s on 16 vCPUs (AMD EPYC).", "Together these used 2.4 vCPU-hours."]}}